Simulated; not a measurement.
{"formula": "VNiB", "space_group": "Cmcm", "property": "relaxed structure and formation energy", "method": {"name": "r²SCAN", "program": "dft", "known_error": "On alloys and other crystals with few anions or none in our tests, it missed measured formation enthalpies by 0.05 eV per atom and volumes by 1.5% on average. Its competing phases and elements may have used any of our builds. Put on one zero, their energies agreed within 0.13 meV per atom in nine of ten, but about one magnetic run in fifty ended in another state."}, "notes": ["A learned potential took the relaxation's first steps, and DFT finished it. No distortion of lower symmetry was looked for, except any that an order of spins or orbitals brings, so the crystal may be unstable against one.", "The hull is built from a list of measured and predicted phases of these elements, in the same method. Most of those were relaxed by a learned potential and then loosely by DFT, which in a few left the potential's cell as it was.", "In our tests the cohesive energies of 22 transition metals missed by 0.4 eV per atom on average, and a compound carries its elements' errors in proportion.", "The states at the Fermi level are averaged over about 0.1 eV.", "The formation energy is relative to bcc V, ferromagnetic fcc Ni and α-rhombohedral B.", "Our list of phases has no other structure of this formula, so none was compared."], "values": {"formation_energy_eV_per_atom": -0.576, "energy_above_hull_meV_per_atom": 43, "cohesive_energy_eV_per_atom": 5.75, "band_gap_eV": 0.0, "states_at_fermi_level_per_eV_per_atom": 0.61, "unenhanced_sommerfeld_coefficient_mJ_per_K2_per_mol_of_atoms": 1.44, "density_g_per_cm3": 7.04, "volume_Å3_per_atom": 9.47, "magnetic_order": "none", "dimensions_of_bonding": 3, "is_polar": false, "nearest_neighbours_Å": {"B–B": 1.74, "Ni–B": 2.11, "V–B": 2.24}, "neighbours": {"V": "6 B (4 at 2.24 and 2 at 2.25 Å), 5 Ni (4 at 2.52 and 1 at 2.60 Å) and 6 V (2 at 2.81, 2 at 2.93 and 2 at 3.04 Å)", "Ni": "1 B at 2.11 Å, 4 Ni at 2.44 Å and 5 V (4 at 2.52 and 1 at 2.60 Å)", "B": "2 B at 1.74 Å (115° apart), 1 Ni at 2.11 Å and 6 V (4 at 2.24 and 2 at 2.25 Å)"}, "lowest_mixture_of_other_formulas": [{"formula": "VB", "space_group": "Cmcm", "share_of_atoms": 0.529, "formation_energy_eV_per_atom": -0.917, "structure_is_from": "the Materials Project"}, {"formula": "V3Ni20B6", "space_group": "Fm-3m", "share_of_atoms": 0.333, "formation_energy_eV_per_atom": -0.308, "structure_is_from": "the Materials Project"}, {"formula": "VNi3", "space_group": "I4/mmm", "share_of_atoms": 0.138, "formation_energy_eV_per_atom": -0.223, "structure_is_from": "the Materials Project"}], "energy_above_that_mixture_meV_per_atom": 43}, "structure": {"cell": {"a": 3.043, "b": 12.727, "c": 2.934}, "sites": [["V", "4c", 0, 0.0939, 0.25], ["Ni", "4c", 0, 0.298, 0.25], ["B", "4c", 0, 0.4635, 0.25]], "relaxed_in": "r²SCAN", "before_relaxation": {"source": "a calculated one, made by putting other elements into a structure from the Materials Project or the Crystallography Open Database and relaxing it with the learned potential PET-OMat", "space_group": "Cmcm", "cell": {"a": 3.068, "b": 12.782, "c": 2.96}, "sites": [["V", "4c", 0, 0.0934, 0.25], ["Ni", "4c", 0, 0.2982, 0.25], ["B", "4c", 0, 0.4643, 0.25]]}}, "notes_on_the_results": {"notes": ["The relaxed crystal is itself among the listed phases, one built by analogy with a form of TaNiB.", "No lower state came from starting with parallel or opposed spins."]}, "run_times": {"relaxation_and_ground_state": ["The learned potential PET-OMat, first guess at the structure, which DFT may not use (6 atoms): 12 s on 4 vCPUs (AMD EPYC).", "r²SCAN single point, 10 runs: from 5 s (6 atoms, 540 k-points, light settings) to 13 s (12 atoms, 288 k-points, spin-polarised, light settings) on 4 vCPUs, summing to 86 s.", "r²SCAN single point, 3 runs (12 atoms, spin-polarised, light settings): from 5 s (270 k-points) to 8 s (288 k-points) on 16 vCPUs (AMD EPYC), summing to 21 s.", "r²SCAN relaxation (6 atoms, 630 k-points, 6 steps): 13 s on 4 vCPUs (Intel Xeon 6975P-C).", "r²SCAN single point with band energies (6 atoms, 800 k-points, bands at 616 k-points): 31 s on 4 vCPUs (Intel Xeon Platinum 8259CL).", "Together these used 15 vCPU-minutes."]}}